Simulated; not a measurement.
{"formula": "ZrW2O8", "space_group": "P2_13", "property": "relaxed structure and ground state", "method": {"name": "PBEsol", "program": "VASP 6.6.1", "in_general": "The crystal is relaxed with density functional theory in VASP, a plane-wave PAW code, using PBEsol, a GGA functional, with spin. DFT starts from a learned potential's guess (PET-MAD or PET-OMat) where that lies near the starting structure, and from the starting structure too where the guess goes far. A few collinear magnetic orders are tried wherever a moment survives, and the relaxation keeps the starting symmetry unless such an order lowers it. All this is at 0 K, for perfectly ordered crystals, without zero-point energy, spin–orbit coupling, a Hubbard U or long-range dispersion forces. VASP gives the energies, forces and stresses, and our own optimiser moves the atoms and the cell, with the stress corrected for the finite cutoff."}, "structure": {"cell": {"a": 9.204}, "sites": [["Zr", "4a", 0.2519, 0.2519, 0.2519], ["W", "4a", 0.5924, 0.5924, 0.5924], ["W", "4a", 0.8488, 0.8488, 0.8488], ["O", "4a", 0.4845, 0.4845, 0.4845], ["O", "4a", 0.7394, 0.7394, 0.7394], ["O", "12b", 0.0355, 0.8049, 0.8161], ["O", "12b", 0.045, 0.3039, 0.1893]], "relaxed_in": "PBEsol", "starting_structure": "a measured one from the Crystallography Open Database", "before_relaxation": {"space_group": "P2_13", "cell": {"a": 9.155}, "sites": [["Zr", "4a", 0.2515, 0.2515, 0.2515], ["W", "4a", 0.5913, 0.5913, 0.5913], ["W", "4a", 0.8509, 0.8509, 0.8509], ["O", "4a", 0.4833, 0.4833, 0.4833], ["O", "4a", 0.7414, 0.7414, 0.7414], ["O", "12b", 0.0381, 0.8058, 0.82], ["O", "12b", 0.0427, 0.3026, 0.1883]]}}, "values": {"volume_Å3_per_atom": 17.72, "density_g_per_cm3": 5.0, "formation_energy_eV_per_atom": -2.501, "band_gap_eV": 3.63, "least_direct_gap_eV": 3.7, "magnetic_order": "none"}, "measured": ["Measured at an unlisted temperature: a = 9.155 Å (Acta Crystallographica C 51, 2210, 1995; COD 1000396). The relaxed volume is 1.6% larger. In the measured cell, the relaxed fractional coordinates put every atom within 0.05 Å of its measured place."], "notes_on_the_results": {"notes": ["Relaxed ZrW₂O₈: space group P2_13, 44 atoms in the primitive cell, 17.72 Å³ per atom, 5.00 g/cm³", "Neighbours: Zr has 6 O (3 at 2.05 and 3 at 2.11 Å) [ZrO₆ octahedron]. W1 has 5 O (1 at 1.72, 3 at 1.82 and 1 at 2.34 Å). W2 has 4 O (1 at 1.74 and 3 at 1.79 Å) [WO₄ tetrahedron]. O1 has 1 W at 1.72 Å. O2 has 2 W at 1.74 and 2.34 Å (180° apart). O3 and O4 have 1 W at 1.79 to 1.82 Å and 1 Zr at 2.05 to 2.11 Å (W–O–Zr 155 to 173°). The shortest Zr–W distance is 3.77 Å.", "Formation energy: −2.501 eV per atom, from hcp Zr (space group P6_3/mmc), bcc W (space group Im-3m) and O₂ molecules.", "Magnetism: no moments survive from a start with parallel spins.", "Band gap (PBEsol): 3.63 eV, indirect, from R to a point near k = (0.43, 0, 0). The least direct gap is 3.70 eV, at a point near k = (0.43, 0, 0). Here k is in the reciprocal axes of the conventional cell."]}, "run_times": {"this_calculation": ["The learned potential PET-MAD, first guess at the structure, which DFT may not use (44 atoms): 13 s on 4 vCPUs (Intel Xeon).", "VASP, PBEsol single point, 2 runs (44 atoms): 3.5 min (32 k-points) and 3.5 min (2×2×2 k-mesh, spin-polarised, light settings) on 32 vCPUs (AMD EPYC).", "The learned potential PET-OMat, finite-difference Hessian to precondition DFT's relaxation (44 atoms): 11 s on 4 vCPUs (Intel Xeon).", "VASP, PBEsol relaxation (44 atoms, 2×2×2 k-mesh, 5 steps): 11 min on 32 vCPUs (AMD EPYC).", "VASP, PBEsol single point with band energies (44 atoms, 3×3×3 k-mesh, bands at 87 k-points): 19 min on 32 vCPUs (AMD EPYC).", "Together these used 19 vCPU-hours."]}}